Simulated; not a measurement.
{"formula": "Ag2CdGeS4", "space_group": "Pmn2_1", "property": "point defect", "of": {"defect": "In on Cd's site"}, "method": {"name": "DD-RSH-CAM supercell at one k-point, with the atoms held where r²SCAN left them after a search in PBEsol, and corrected for its size", "program": "VASP 6.6.1, with our DFT code for the band gap and the permittivities, and pydefect 0.10.1 for the correction", "known_error": "Seventeen donors' levels were 0.19 eV from measured ones on average, but the six deeper than 0.1 eV were 0.4 off and the worst 1.7."}, "notes": ["Charges from +1 to −1 were calculated, in a supercell of 48 atoms whose images lie 9.7 Å apart. There, at one mean-value k-point, away from Γ, VASP relaxed nine defect structures with PBEsol, and then, with r²SCAN, the best at each charge that the defect held. A relaxation stops, often at its first step in the second functional, once it is predicted to gain under 4 meV more in the first or 8 meV in the second, and that gain is counted. One that runs out of steps may have up to 50 meV left. The size correction (after Kumagai and Oba) uses a static permittivity of 8.6 to 9.6 by axis.", "VASP then ran DD-RSH-CAM on four of the defect's structures and on the perfect cell, with the atoms held. Those are the states that were stable in r²SCAN or might become so, and the hybrid hasn't tested any other charge. The valence-band top is the perfect cell's highest level, moved by r²SCAN's step from its k-point to the true top, and the gap of 2.3 eV is DD-RSH-CAM's by our DFT code. DD-RSH-CAM's share of exact exchange falls from 100% at short range to 16% at long range, which is the inverse of the crystal's electronic permittivity, and is half way between at 0.4 Å.", "Only the nearest neighbours are listed, so longer bonds may be left out.", "The remaining notes are on the crystal's structure and ground state.", "r²SCAN puts Cu's and Ag's filled d levels too high, so such a compound's gap is typically 0.6 to 1.1 eV too narrow, and can close."], "caution": "Some of these results are doubtful; see the notes after them.", "values": {"host_band_gap_eV": 2.28, "stable_charges": [1, -1], "further_charges_may_be_stable": true, "transition_levels": [{"charges": "+1/-1", "above_valence_band_eV": 2.23, "below_conduction_band_eV": 0.04}]}, "structure": {"cell": {"a": 7.79, "b": 7.096, "c": 6.656}, "sites": [["Ag", "4b", 0.242, 0.1725, 0], ["Cd", "2a", 0, 0.3583, 0.4812], ["Ge", "2a", 0, 0.6734, 0.9847], ["S", "2a", 0, 0.3809, 0.8657], ["S", "2a", 0, 0.68, 0.319], ["S", "4b", 0.2317, 0.8308, 0.8778]], "relaxed_in": "r²SCAN", "starting_structure": "a calculated one from the Materials Project"}, "ground_state": {"method": "r²SCAN", "program": "our DFT code", "energy_above_hull_meV_per_atom": 0, "magnetic_order": "none"}, "notes_on_the_results": {"notes": ["As the Fermi level rises through the gap, the defect's charge goes from +1 to −1. (+1/−1) lies 2.23 eV above the valence-band top and 0.04 eV below the conduction-band bottom. It takes more than one electron at once, but there the charge 0 lies 0.01 eV higher by a hydrogen-like estimate, so near that a negative U isn't shown.", "Counting from the valence-band top, the study from r²SCAN's energies, in HSE06's gap of 1.8 eV, has (+1/0) at 1.65 eV; (0/−1) unsettled at 1.75 eV. That puts (+1/0) 0.11 eV below HSE06's conduction-band bottom. That study's energy at a charge of 0 isn't plain r²SCAN's, whose self-interaction tends to spread a carrier. The trapped electron's energy is taken from its orbital, as calculated in the same structure without that carrier. Not all of that study's levels are settled.", "At a charge of +1, it has 4 S at 2.46 to 2.52 Å, where Cd had 4 S at 2.52 to 2.58 Å. At a charge of −1, it has 3 S at 2.74 to 2.84 Å and 2 Ag at 3.13 to 3.24 Å, where Cd had 4 S at 2.52 to 2.58 Å, and lies 1.7 Å off the site.", "A charge of 0 came out stable in r²SCAN, and here its energy is only an estimate, so the level that skips it may be false.", "The level (+1/−1) lies so near the conduction-band bottom that the charge −1 may not be stable.", "Another form of this crystal is 3 meV per atom lower, so this one may be unstable to a distortion that this supercell can't hold."]}, "run_times": {"this_property": ["Our DFT code, r²SCAN DFPT permittivity and Born charges with their ground state (16 atoms, 72 k-points, 294-point k-mesh for the density and further k-points of its own for the field's response): 2.9 min on 16 vCPUs (AMD EPYC).", "Our DFT code, RPA@r²SCAN dielectric matrix at one q-point with its ground state (16 atoms, 2 k-points, 1,535 empty bands, 150 eV screening cutoff): 45 s on 16 vCPUs (Intel Xeon).", "Our DFT code, DD-RSH-CAM single point (16 atoms, 54 k-points): 2.9 min on 16 vCPUs (AMD EPYC).", "Our DFT code, r²SCAN single point (16 atoms, 36 k-points): 12 s on 4 vCPUs (AMD EPYC).", "Our DFT code, HSE06 single point (16 atoms, 54 k-points): 1.9 min on 16 vCPUs (AMD EPYC).", "Our DFT code, r²SCAN single point with band energies (16 atoms, 54 k-points, bands at 4 k-points): 22 s on 4 vCPUs (AMD EPYC).", "Our DFT code, r²SCAN DFPT Γ-point phonons, permittivity and Born charges with their ground state (16 atoms, 72 k-points, 294-point k-mesh for the density and further k-points of its own for the field's response): 6.5 min on 16 vCPUs (Intel Xeon).", "pydefect, finite-size charge corrections, 16 runs: 2 to 3 s each on 4 vCPUs, summing to 34 s.", "Its runs, timed or not, include those on the perfect crystal, and the semilocal search for the defect's structures."]}}